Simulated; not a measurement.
{"formula": "Lu6WO12", "space_group": "R-3", "property": "spin–orbit splittings at the band edges", "method": {"name": "r²SCAN with spin–orbit coupling", "program": "dft", "known_error": "In our tests on 11 semiconductors with no atom heavier than tellurium, r²SCAN's split-off energies were typically 5% under the measured ones (in Carrier and Wei, arXiv:cond-mat/0403409), while its gaps are usually too narrow, and its spin splittings have had only one test against measurement (Sakano et al., arXiv:1205.3005)."}, "notes": ["The bands, and so the gap, were made self-consistent with spin–orbit coupling, with no atom moved.", "The crystal has an inversion, which with time reversal keeps every level twofold, so no band's spins are split.", "r²SCAN puts lutetium's filled 4f level too high, so it may form the valence top here or mix into it, where a real crystal's doesn't.", "Coordinates of k are in the reciprocal axes of the conventional cell.", "The remaining notes are on the crystal's structure and ground state.", "In a wide-gap oxide of Ti, V, Nb, Ta, Mo or W, the gap in r²SCAN is typically 0 to 15% below the measured edge of absorption, by our tests.", "With spin–orbit coupling a gap in r²SCAN is usually too narrow, so it needn't be nearer the real one than the gap without."], "values": {"r²SCAN_gap_without_the_coupling_eV": 3.05, "r²SCAN_gap_with_the_coupling_eV": 2.81, "valence_top_at": "Γ", "conduction_bottom_at": "near k = (0, 0, 1)", "valence_spin_splitting_meV": 0, "valence_spin_splitting_coefficient_α_eV_Å": 0, "conduction_spin_splitting_meV": 0, "conduction_spin_splitting_coefficient_α_eV_Å": 0}, "structure": {"cell": {"a": 9.601, "c": 9.118}, "sites": [["Lu", "18f", 0.0395, 0.2535, 0.6422], ["W", "3a", 0, 0, 0], ["O", "18f", 0.0301, 0.2209, 0.3981], ["O", "18f", 0.0338, 0.1836, 0.8852]], "relaxed_in": "r²SCAN", "starting_structure": "a calculated one from the Alexandria database"}, "ground_state": {"method": "r²SCAN", "program": "dft", "energy_above_hull_meV_per_atom": 0, "magnetic_order": "none"}, "notes_on_the_results": {"notes": ["Without the coupling, neither edge is a threefold level that lies clear of the other bands, so no split-off energy is given."]}, "run_times": {"this_property": ["r²SCAN+SOC single point with band energies (19 atoms, 54 k-points, with a search for the band edges over many further k-points): 19 s on 16 vCPUs (AMD EPYC)."]}}